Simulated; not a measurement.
{"formula": "ZrN", "space_group": "Fm-3m", "property": "dilute substitutional solute", "of": {"solute": "W"}, "method": {"name": "r²SCAN supercell, relaxed in a fixed cell and corrected for its strain", "program": "dft", "known_error": "In pure non-magnetic metals, plain r²SCAN missed 22 measured heats of solution by 0.13 eV on average and up to 0.5, 32 changes of volume by 0.6 Å³ and up to 3.8, with transition metals' the worst, and 18 bindings with a vacancy by 0.07 eV and up to 0.2, and all three heats at saturation were 0.3 to 0.7 eV too high; no compound was checked."}, "notes": ["One atom of W took the place of one of Zr or N in a supercell of 54 atoms that repeats every 9.7 Å, and the atoms were relaxed in the fixed cell. Each of two unlike sites was calculated.", "The remaining notes are on the crystal's structure and ground state.", "A real form can lie above another if it is made at high pressure or temperature. DFT can also misrank two forms, as r²SCAN puts rutile above anatase, and hcp Co above bcc."], "structure": {"cell": {"a": 4.586}, "sites": [["Zr", "4a", 0, 0, 0], ["N", "4b", 0.5, 0.5, 0.5]], "relaxed_in": "r²SCAN", "starting_structure": "a measured one from the Crystallography Open Database"}, "values": {"replaces": "Zr", "heat_of_solution_from_its_element_eV": 1.34, "chemical_potential_of_the_replaced_atom_for_that_heat_from_its_element_eV": -2.72, "heat_of_solution_at_saturation_eV": 1.34, "change_of_volume_Å3_per_solute_atom": -4.4, "strongest_binding_with_a_neighbouring_vacancy_that_is_not_rare_at_that_chemical_potential_eV": -0.09, "that_vacancy_is_of": "Zr"}, "ground_state": {"method": "r²SCAN", "program": "dft", "energy_above_hull_meV_per_atom": 16, "magnetic_order": "none"}, "notes_on_the_results": {"notes": ["Its heat of solution on Zr is 1.34 eV, counted from bcc W (space group Im-3m). That is for the growth of the host that favours the solute most, with a chemical potential, counted from the element at 0 K, of −2.72 eV for Zr, in equilibrium with solid Zr₇N₈ from OQMD. The heat would be 8.64 eV on N, in the growth that favours each. So those differences needn't be site preferences. The W prefers the site of Zr to that of N by 9.57 eV where the host is grown poorest in Zr, and the site of Zr to that of N by 5.01 eV where it is poorest in N. None of the compounds of W that were calculated would form first in that growth, so the heat at saturation is the same. The higher the heat at saturation, the less dissolves.", "With the W on Zr, relaxing moves the nearest atoms: 6 N by 0.01 Å inwards. The W stays on the site, and as nearest neighbours has 6 N at 2.29 Å. By the cell's stress and the host's bulk modulus, each atom of W would shrink the crystal by 4.4 Å³, or 37% of a mean atom's volume. For the fixed cell's strain, 0.02 eV has been taken off its energy there. The W has next to no moment.", "On N the W would change the volume by +18.9 Å³, ends 0.53 Å off the site, and has 6 Zr at 2.37 to 2.63 Å.", "Its binding energy with a vacancy of Zr at 3.24 Å is −0.09 eV, so they repel. There the W, which is on Zr, moves 0.05 Å towards the empty site. With other neighbours it is 0.92 eV for N at 2.29 Å. Each is counted from the solute and the vacancy in cells of their own, with every cell corrected for its strain. A lone vacancy takes −0.16 eV on Zr and 2.48 eV on N, in the growth for which the heat of solution is given. With a cost under zero, by these energies the host would lose many such atoms in that growth, and a vacancy is rare only by comparison. The vacancies' order may differ at other chemical potentials. No other form of a vacancy was sought, such as one in which another element's atom has moved in or two neighbours have bonded, and that can be much cheaper. A kind that takes over 0.3 eV more than the cheapest is rare, and its binding doesn't count.", "No site between the atoms was calculated. Each cell without a vacancy was relaxed again after the W had been pushed 0.3 Å off its place, so that no symmetry could hold it. That lowered the cell's energy by 0.10 eV for the lone W on N, and the results above are for that form. The cells with a vacancy kept their starting symmetry. A lower form may still have been missed. Zero-point motion and the entropy of vibrations are left out.", "The remaining notes are on the crystal's structure and ground state.", "The crystal lies 16 meV per atom above another structure of this formula, one from our own calculations in space group P6_3/mmc."]}, "run_times": {"this_property": ["Choice of a supercell: 4 s on 16 vCPUs (AMD EPYC).", "r²SCAN single point, 6 runs: from 5 s (2 atoms, 18×18×18 k-mesh) to 5.7 min (54 atoms, 3×3×3 k-mesh, spin-polarised) on 4 vCPUs, summing to 15 min.", "r²SCAN single point, 13 runs: from 12 s (53 atoms, 3×3×3 k-mesh, spin-polarised) to 12 min (54 atoms, 6×6×6 k-mesh) on 16 vCPUs, summing to 18 min.", "r²SCAN relaxation in a fixed cell, 15 runs (3×3×3 k-mesh): from 7 s (54 atoms, 4 steps) to 4.0 min (54 atoms, 9 steps) on 16 vCPUs, summing to 12 min.", "Together these used 8.9 vCPU-hours.", "Its runs, timed or not, include those on the perfect crystal, but not any shared ones behind its elements' energies and its competing phases."]}}